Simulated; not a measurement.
{"formula": "YSn5", "space_group": "Pmmn", "property": "plasma frequency and Fermi velocity", "method": {"name": "r²SCAN", "program": "The DFT code and BoltzTraP2 26.3.1", "known_error": "In our tests on 28 metals, its plasma frequencies missed the measured ones by 13% in the median and were mostly too high, most of all in the magnets Fe and FeSn, at 1.7 and 2.6 times the measured."}, "notes": ["BoltzTraP2 interpolated the bands from 2016 irreducible k-points. The sums over the Fermi surface are at 300 K, without spin–orbit coupling. The plasma frequency is Drude's, unscreened. All electrons are taken to have one mean free path λ, which isn't calculated. Correlations that make electrons heavier are left out.", "The remaining notes are on the crystal's structure and ground state.", "r²SCAN puts grey tin, the reference for Sn, about 0.1 eV per atom too far below white tin, the metal (against the real difference in Mehl et al., arXiv:2010.07168). So a metal's formation energy can be about 0.1 eV too high for each Sn atom, as our fit to measured intermetallics also finds, with a wide scatter. That changes its energy above the hull only where elemental Sn is a competing phase."], "values": {"plasma_frequency_eV": 4.82, "rms_fermi_velocity_1e5_m_per_s": 7.07, "resistivity_times_mean_free_path_1e-16_ohm_m2": 16.3, "lowest_plasma_frequency_eV": 4.03, "highest_plasma_frequency_eV": 5.17, "resistivity_times_mean_free_path_along_best_axis_1e-16_ohm_m2": 13.3, "resistivity_times_mean_free_path_along_worst_axis_1e-16_ohm_m2": 21.1}, "structure": {"origin_choice": 2, "cell": {"a": 4.254, "b": 11.328, "c": 6.569}, "sites": [["Y", "2a", 0.25, 0.25, 0.0965], ["Sn", "2a", 0.25, 0.25, 0.6128], ["Sn", "4e", 0.25, 0.5659, 0.1426], ["Sn", "4e", 0.25, 0.604, 0.62]], "relaxed_in": "r²SCAN", "starting_structure": "a calculated one from the Alexandria database"}, "ground_state": {"method": "r²SCAN", "program": "dft", "energy_above_hull_meV_per_atom": 132, "magnetic_order": "none"}, "notes_on_the_results": {"notes": ["The plasma frequency is 5.17 eV along a, 5.16 along c and 4.03 along b, with a root mean square of 4.82. On their own k-mesh, these sums have 0.47 states per eV and atom at the Fermi level.", "The resistivity times λ is 13.3 × 10⁻¹⁶ Ω m² along a, 16.2 along c and 21.1 along b, with a harmonic mean of 16.3."]}, "run_times": {"this_property": ["r²SCAN single point with band energies, 9 runs (12 atoms, 144 k-points): from 11 s (bands at 54 k-points) to 1.8 min (bands at 2,016 k-points) on 16 vCPUs (Intel Xeon), summing to 5.8 min.", "BoltzTraP2, band interpolation and Boltzmann transport, 5 runs (12 atoms, 8 bands): from 5 s (54 irreducible k-points) to 22 s (2,016 irreducible k-points) on 4 vCPUs (Intel Xeon), summing to 47 s.", "Together these used 96 vCPU-minutes."]}}